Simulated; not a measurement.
{"formula": "Y2Si2O7", "space_group": "C2/m", "property": "band gap", "method": {"name": "HSE06, without phonons or spin–orbit coupling, but for the values that name the coupling", "program": "dft"}, "structure": {"cell": {"a": 6.884, "b": 8.992, "c": 4.733, "beta": 101.81}, "sites": [["Y", "4g", 0, 0.3066, 0], ["Si", "4i", 0.2178, 0, 0.4127], ["O", "2c", 0, 0, 0.5], ["O", "4i", 0.3798, 0, 0.7143], ["O", "8j", 0.2357, 0.1489, 0.2224]], "relaxed_in": "r²SCAN", "starting_structure": "a measured one from the Crystallography Open Database"}, "values": {"band_gap_eV": 6.6, "gap_type": "direct", "valence_top_at": "Γ", "conduction_bottom_at": "Γ", "least_direct_gap_eV": 6.6, "band_gap_with_spin_orbit_eV": 6.61}, "ground_state": {"method": "r²SCAN", "program": "dft", "energy_above_hull_meV_per_atom": 0, "band_gap_eV": 5.45, "magnetic_order": "none"}, "notes_on_the_results": {"notes": ["The gap with spin–orbit coupling is HSE06's, plus the 0.01 eV that the coupling adds to the gap in r²SCAN on this structure."], "on_the_method": {"known_error": "In our tests on 19 crystals other than halides to which it gave over 6 eV, HSE06 missed the measured gap, mostly an edge of absorption, by 0.65 eV on average, and was usually too narrow."}}, "run_times": {"this_property": ["HSE06 single point with band energies (11 atoms, 36 k-points, bands at 2 k-points): 27 s on 16 vCPUs (AMD EPYC).", "r²SCAN+SOC single point with band energies (11 atoms, 75 k-points, with a search for the band edges): 29 s on 16 vCPUs (AMD EPYC).", "Together these used 15 vCPU-minutes.", "Of these, the runs added for a study of the band edges with spin–orbit coupling used 7.7 vCPU-minutes."]}}